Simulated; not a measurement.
{"property": "XPS core-level shifts at a defect", "host": "monoclinic ZrO₂", "formula": "ZrO2", "space_group": "P2_1/c", "defect": "La on a site of Zr next to Y on a site of Zr", "symbol": "La_Zr–Y_Zr(0)", "charge": 0, "series": ["Core-level shifts of Y in monoclinic ZrO₂", "Core-level shifts of the host's atoms around a guest on a site of Zr next to Y on a site of Zr in monoclinic ZrO₂"], "method": "Every value is calculated by DFT, and not measured, in the plane-wave PAW program VASP 6.6.1. The cell has 144 sites, on a lattice from r²SCAN in our DFT code, with one mean-value k-point, a cutoff of 410 eV and the PAW files La, O, Y_sv and Zr_sv. The start is the lowest state of this charge in an earlier search of many sites, shapes and spins, in r²SCAN and HSE06. Its relaxation is in the meta-GGA r²SCAN, as a closed shell. That state's bonds, charges and core levels are used to choose at most three atoms, within 5.5 Å of the defect. On that structure, r²SCAN, the screened hybrid HSE06 and the GGA PBEsol give each one's binding energy as the difference of two total energies (ΔSCF), without and with a whole core hole. Its electron leaves the cell, the valence electrons relax, and the atoms and the other core electrons are held. The hole has no spin, and there is no spin–orbit coupling. Such an energy holds a constant of the PAW file, so only its shift is given, from a reference in the same supercell. Our own code aligns each cell with the perfect one by its far atoms' core levels, and takes out the potential of a charged defect's images, as Kumagai and Oba's point charges (Phys. Rev. B 89, 195205) in the crystal's calculated static permittivity. Bader charges are from critic2, with the smooth valence density summed in the whole density's basins, so they can differ from all-electron ones. The warm-ups start from neutral atoms' density, which in a charged cell draws a harmless warning from VASP's mixer (BRMIX).", "definitions": "A positive shift is to a higher binding energy. It's that between two peaks of one sample, with one Fermi level, in the limit of few defects. A defect that moves the Fermi level also moves all the peaks together, which isn't counted. A charged defect's own potential is counted, with no screening by free carriers or by a nearby defect of the other sign. The initial-state part is from the Kohn–Sham core level in the ground state, and the screening part is the rest, which is negative where the electrons screen the hole better than at the reference. The final state is the one that an SCF with a closed shell reached, and there are no satellites, widths or intensities. Few atoms lie beside a dilute defect, so a shift doesn't show that its peak could be seen. A small v is a vacancy.", "lab_check": "This method missed its lab check, whose mark was a mean miss of 25%. On 36 shifts of a host's atom with one or two known bonds changed, r²SCAN's mean miss was 0.63 eV, or 56% of the measured shifts' mean size (59% in HSE06 and 52% in PBEsol). Of the 34 that were measured at 0.3 eV or more, it gave 33 the right sign and 1 almost no shift, but it gave the smaller shift of Si–H in silicon the wrong sign. All are lines of O, C, Si, Ge or As, so no metal's line was checked, and none was measured at a lone defect in a bulk crystal. They are of the same bond at a surface, at an interface or in a film, where its strain, screening and charge differ. Our shift was too large in 13 of the 14 where our defect was charged (mostly O–H), and too small in 15 of the 22 where it was neutral. On 6 shifts between two forms of a guest, mostly in heavily doped or implanted samples, r²SCAN's mean miss was 2.55 eV (89%), with every sign right. Most of that miss is from two shifts in SiO₂ between forms of opposite charge, which it made about 2.5 times too large.", "known_error": "In our tests in r²SCAN, a cell about twice as large moved 35 shifts at 16 charged defects by a mean 0.02 eV (1.5% of their mean size) and at most 0.08, and 12 shifts at 6 neutral ones by a mean 0.04 eV (6%) and at most 0.15, at a deep defect in silicon. A cutoff of 600 eV with harder PAW files for the light elements moved 20 shifts by a mean 0.01 eV (0.7%). Like atoms' core levels in the perfect cells differ by up to 0.04 eV, and mostly by under 0.01, so a shift of under 0.1 eV means little. Searching 61 defects again, with three times the random moves, found a lower state at 7 of their 183 stable charges (4%).", "notes": ["La's own line isn't given, as charge that falls into its 4f shell splits that line."], "lines": [{"line": "Y 3d", "atom": "Y1", "which": "the defect's own Y", "neighbours_in_r²SCAN": "7 O at 2.13 to 2.47 Å", "Bader_charge_in_r²SCAN_e": 2.21, "against": "the line of Y_Zr(-1) in the same crystal", "shift_eV": {"r²SCAN": 0.48, "HSE06": 0.53, "PBEsol": 0.45}, "agreement_between_methods": "The three methods agree on the sign. They span 0.08 eV, or 16% of their mean size.", "parts_in_r²SCAN_eV": {"initial_state": 0.46, "screening": 0.02}, "alignment_and_images_included_in_r²SCAN_eV": 0.25, "reference_sites_in_r²SCAN": [{"neighbours": "7 O at 2.17 to 2.36 Å", "Bader_charge_e": 2.23}]}, {"line": "O 1s", "atom": "O5", "which": "the O whose bonds the defect changes most, or one of several such, which is on or near a site of its own, 2.2 Å from the nearest part of the defect", "neighbours_in_r²SCAN": "1 O at 1.50 Å, 2 Zr at 2.13 to 2.82 Å, 1 Y at 2.20 Å and 1 La at 2.57 Å", "Bader_charge_in_r²SCAN_e": -0.74, "against": "the line of O on the same kind of site in the perfect crystal", "note": "With the hole the lowest empty level lies only 0.06 eV in r²SCAN above the highest filled one, at this k-point, and the far atoms feel only part of the charge that they do of a hole in the perfect crystal (52% in r²SCAN). So some charge may have fallen towards that hole, or another final state may lie close by, and this shift is less sure.", "shift_eV": {"r²SCAN": 3.1, "HSE06": 3.5}, "shift_from_the_mean_line_of_all_its_sites_eV": {"r²SCAN": 2.88, "HSE06": 3.25}, "no_value": {"PBEsol": "With the core hole, the far atoms feel about half of the usual charge or less, by a rough test of ours. So unless a filled defect level is only polarised, the valence band may have given the defect much of an electron, leaving a hole spread over the cell, whose energy this cell can't give."}, "agreement_between_methods": "The two methods agree on the sign. They span 0.40 eV, or 12% of their mean size.", "parts_in_r²SCAN_eV": {"initial_state": 3.14, "screening": -0.04}, "alignment_and_images_included_in_r²SCAN_eV": 0.04, "reference_sites_in_r²SCAN": [{"share": 0.5, "neighbours": "4 Zr at 2.15 to 2.27 Å", "Bader_charge_e": -1.36, "shift_from_the_mean_eV": 0.22}, {"is_this_atom's": true, "share": 0.5, "neighbours": "3 Zr at 2.05 to 2.16 Å", "Bader_charge_e": -1.3, "shift_from_the_mean_eV": -0.22}]}, {"line": "O 1s", "atom": "O7", "which": "of the O at and around the defect, the one with the largest negative initial-state shift, which is on or near a site of its own, 2.2 Å from the nearest part of the defect", "neighbours_in_r²SCAN": "2 Zr at 2.00 to 2.12 Å and 1 La at 2.23 Å", "Bader_charge_in_r²SCAN_e": -1.29, "against": "the line of O on the same kind of site in the perfect crystal", "shift_eV": {"r²SCAN": -0.28, "HSE06": -0.3, "PBEsol": -0.26}, "shift_from_the_mean_line_of_all_its_sites_eV": {"r²SCAN": -0.5, "HSE06": -0.55, "PBEsol": -0.48}, "agreement_between_methods": "The three methods agree on the sign. They span 0.04 eV, or 14% of their mean size.", "parts_in_r²SCAN_eV": {"initial_state": -0.31, "screening": 0.03}, "alignment_and_images_included_in_r²SCAN_eV": 0.04, "reference_sites_in_r²SCAN": [{"share": 0.5, "neighbours": "4 Zr at 2.15 to 2.27 Å", "Bader_charge_e": -1.36, "shift_from_the_mean_eV": 0.22}, {"is_this_atom's": true, "share": 0.5, "neighbours": "3 Zr at 2.05 to 2.16 Å", "Bader_charge_e": -1.3, "shift_from_the_mean_eV": -0.22}]}], "structure_in_r²SCAN": {"shape": "One Y lies 0.32 Å from a 7-fold site of Zr, with 7 O at 2.13 to 2.47 Å. One La lies on a 7-fold site of Zr, with 8 O at 2.23 to 3.24 Å. Those two atoms are 3.89 Å apart. Of the host's other atoms, these have drawn together: O–O from 2.55 to 1.50 Å and O–Zr from 3.61 to 2.82 Å.", "largest_force_eV_per_Å": 0.03, "triplet_above_the_closed_shell_at_this_structure_and_k_point_eV": 3.18, "nearest_and_most_shifted_atoms": {"columns": "atom, x, y and z (Å from the defect's middle), Bader charge (e), and initial-state shift (eV; O 1s, Y 3d and Zr 3d) from its own site in the perfect crystal, or for one of the defect's own atoms from its reference", "rows": ["Y1 1.371 1.353 -0.257 +2.21 +0.46", "La2 -1.371 -1.353 0.257 +2.16 –", "O3 -0.637 2.047 -0.324 -1.34 -0.12", "O4 2.555 2.764 -1.382 -1.37 +0.10", "O5 0.998 -0.534 0.806 -0.74 +3.14", "O6 2.095 2.621 1.405 -1.38 -0.09", "O7 -0.327 -3.205 -0.420 -1.29 -0.31", "O8 0.395 0.243 -1.947 -1.34 -0.05", "O9 -2.411 0.074 -1.222 -1.34 -0.16", "O10 2.968 -0.064 -1.163 -1.37 -0.28", "O11 -0.785 -2.192 2.413 -1.29 +0.04", "O12 -2.753 0.142 1.570 -1.35 -0.11", "O13 -2.729 -2.611 -1.382 -1.35 -0.22", "O14 2.272 -0.135 1.501 -0.77 +3.06", "O15 -3.169 -2.675 1.366 -1.35 -0.25", "Zr16 -1.231 1.506 -2.322 +2.65 -0.10", "Zr17 3.166 1.615 3.023 +2.63 +0.25", "O18 -4.693 0.383 -2.001 -1.29 -0.22", "O19 1.600 -2.653 4.062 -1.35 +0.32"]}, "references": {"Y_Zr(-1)": "One Y lies on a 7-fold site of Zr, with 7 O at 2.17 to 2.36 Å."}, "primitive_cell_Å": ["5.1534 0.0000 -0.0098", "0.0000 5.2249 0.0000", "-0.8617 0.0000 5.2606"], "supercell_matrix": [[-1, -2, -1], [1, -2, 1], [-2, 1, 1]], "nearest_image_Å": 12.5}, "run_times": ["r²SCAN relaxation in VASP, with core levels and a triplet's single point, 2 runs (144 atoms): 869 to 1,769 s each on 16 vCPUs (Intel Xeon).", "r²SCAN relaxation of the perfect cell in VASP, with core levels and Bader charges (144 atoms): 405 s on 16 vCPUs (AMD EPYC).", "r²SCAN single point in VASP, and its Bader charges in critic2, 3 runs (144 atoms): 230 to 312 s each on 16 vCPUs (AMD EPYC).", "r²SCAN single points without a core hole and with each, in VASP, from a semilocal warm-up, 3 runs (144 atoms): 598 to 2,579 s each on 16 vCPUs (AMD EPYC).", "HSE06 single point without a core hole, in VASP, from a semilocal warm-up, 3 runs (144 atoms): 1,072 to 1,351 s each on 16 vCPUs (AMD EPYC, Intel Xeon).", "HSE06 single point with a core hole, in VASP, from a semilocal warm-up, 6 runs (144 atoms): 1,145 to 2,073 s each on 16 vCPUs (AMD EPYC, Intel Xeon).", "PBEsol single points without a core hole and with each, in VASP, from a semilocal warm-up, 3 runs (144 atoms): 523 to 896 s each on 16 vCPUs (AMD EPYC).", "PBEsol single point without a core hole, in VASP, from a semilocal warm-up (144 atoms): 140 s on 16 vCPUs (AMD EPYC)."]}